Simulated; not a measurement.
{"formula": "VMo5Si2", "space_group": "P-4m2", "property": "Bader charges", "method": {"name": "r²SCAN, with Bader's analysis of the density", "program": "our DFT code", "known_error": "In our tests on over 100 crystals, our DFT code's and VASP's mean charges of an element differed by 0.01 e in the median, and by about 0.3 e at most, in perchlorates, where our DFT code's match a calculation with all the electrons."}, "notes": ["Sites are numbered by element in the order of the structure's list, and are given only where an element's atoms differ by 0.05 e or more.", "A Bader charge is not an oxidation state: in a salt it's usually smaller, and in an alloy it also counts how the atoms share the space.", "Our own script averages the atoms' charges, and gives any maximum of the density on a bond between two like atoms of a non-metal or metalloid to those atoms.", "Electrons between the atoms, as in an electride, count as an atom's unless the density has a maximum there."], "values": {"mean_charges_e": {"V": 0.89, "Mo": 0.11, "Si": -0.72}, "charges_of_unlike_sites_e": {"Mo1": 0.0, "Mo2": 0.14}, "mean_basin_volumes_Å3": {"V": 10.1, "Mo": 14.9, "Si": 14.9}}, "structure": {"cell": {"a": 4.877, "c": 4.798}, "sites": [["V", "1a", 0, 0, 0], ["Mo", "1d", 0, 0, 0.5], ["Mo", "4k", 0.2493, 0.5, 0.2496], ["Si", "2g", 0, 0.5, 0.7537]], "relaxed_in": "r²SCAN", "starting_structure": "a calculated one from the Open Quantum Materials Database"}, "ground_state": {"method": "r²SCAN", "program": "our DFT code", "energy_above_hull_meV_per_atom": 0, "magnetic_order": "none"}, "run_times": {"this_property": ["Our DFT code, r²SCAN single point with Bader charges (8 atoms, 700 k-points): 34 s on 4 vCPUs (AMD EPYC)."]}}